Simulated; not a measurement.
{"formula": "Y2Rh5SnB2", "space_group": "P4/mbm", "property": "Mössbauer parameters", "of": {"nucleus": "119Sn"}, "method": {"name": "r²SCAN", "program": "dft", "known_error": "In our tests its isomer shifts missed 27 measured ones by 0.12 mm/s on average, and its splittings were typically a quarter off, and too large for tin(II)."}, "notes": ["The parameters are for atoms at rest. Velocities are for the γ ray of 23.87 keV. The splitting has the sign of eQVzz, for the excited level's tabulated quadrupole moment Q of −132 mb (Stone, IAEA, INDC(NDS)-0833, 2021).", "The isomer shift is against CaSnO₃ or SnO₂, from the density at the nucleus by a straight line that is fitted to the measured shifts of 27 sites. How well it ranks similar crystals hasn't been tested.", "Spin–orbit coupling is left out, which can move the gradients at and beside Sn. In our tests it moved some heavy elements' by next to nothing, and Bi's in Bi₂Se₃ by over half."], "structure": {"cell": {"a": 9.511, "c": 3.267}, "sites": [["Y", "4g", 0.1757, 0.6757, 0], ["Rh", "2c", 0, 0.5, 0.5], ["Rh", "8j", 0.0707, 0.2252, 0.5], ["Sn", "2a", 0, 0, 0], ["B", "4g", 0.3797, 0.8797, 0]], "relaxed_in": "r²SCAN", "starting_structure": "a calculated one from the Alexandria database"}, "values": {"sites": {"Sn": {"isomer_shift_mm_per_s": 1.37, "quadrupole_splitting_mm_per_s": -1.03, "Vzz_1e21_V_per_m2": 12.4, "asymmetry": 0, "Vzz_axis": "along c"}}}, "ground_state": {"method": "r²SCAN", "program": "dft", "energy_above_hull_meV_per_atom": 0, "magnetic_order": "none"}, "notes_on_the_results": {"notes": ["By Löwdin's projections, Sn's valence shell holds 1.27 s and 2.86 p electrons, of which the p orbital along the axis of Vzz holds 0.83 electrons, and the two across it 1.01 each on average. These counts move charge from anions to cations, so they compare only between sites with like neighbours, and to about 0.03 electron. In our tests an imbalance of under 0.2 electron followed the gradient poorly. In a few test crystals an s electron was worth about +3.6 mm/s of shift, and a p electron −0.4."]}, "run_times": {"this_property": ["r²SCAN single point with electric field gradients, 2 runs (20 atoms): 11 s (288 k-points) and 17 s (640 k-points) on 16 vCPUs (AMD EPYC).", "r²SCAN single point (20 atoms, 288 k-points): 23 s on 16 vCPUs (Intel Xeon).", "Together these used 14 vCPU-minutes."]}}